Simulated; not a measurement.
{"formula": "Eu2Mo4O15", "space_group": "P-1", "property": "effective masses", "method": {"name": "r²SCAN without spin–orbit coupling or phonons, as the bare bands' conductivity masses, averaged over each edge's carriers at 300 K", "program": "The DFT code and BoltzTraP2 26.3.1"}, "notes": ["A carrier's mass is the harmonic mean over directions.", "The distance to the next band is the least at one k-point, among the states within 0.1 eV of the edge.", "A density-of-states mass is that of one band with both spins which would hold as many carriers.", "Spin–orbit coupling on its heavy atoms can change the masses markedly.", "The moments are held in their order, which a real crystal may have lost at 300 K. Another order, even of nearly the same energy, can halve or double a heavy mass.", "Values are capped at 50 mₑ. A heavier mass is only rough, and the interpolation's noise can make it far too light.", "Coordinates of k are in the reciprocal axes of the conventional cell.", "The remaining notes are on the crystal's structure and ground state.", "r²SCAN puts Eu's filled 4f levels too high, which narrows the gap of a compound of divalent Eu or closes it, and its volume can be 5% too small. It also binds trivalent Eu too weakly, by about 0.6 eV for each Eu atom beyond its usual error, in our test against measurement.", "Beside the open 4f shell of trivalent Ce, Eu or Yb, the gap in r²SCAN usually opens at the 4f levels, and was 4 to 8 times too narrow in our tests on five oxides.", "r²SCAN can choose the wrong magnetic order, or give one to a crystal that really has none."], "caution": "Some of these results are doubtful; see the notes after them.", "values": {"electron_mass_mₑ": "over 50", "electron_masses_by_direction_mₑ": {"at 18° from a": "over 50", "at 18° from [111]": "over 50", "at 19° from [01−1]": "over 50"}, "electron_density_of_states_mass_mₑ": 16, "effective_density_of_conduction_states_at_300_K_per_cm3": 1.6e+21, "conduction_bottom_at": "zone-boundary point k = (0.5, 0, −0.5)", "distance_to_the_next_conduction_band_of_its_spin_eV": 0.0, "distance_to_the_conduction_bottom_of_the_other_spin_eV": 2.35, "hole_mass_mₑ": 45, "hole_masses_by_direction_mₑ": {"at 19° from [110]": 26, "at 10° from [1−10]": "over 50", "at 5° from the normal to the ab plane": "over 50"}, "hole_density_of_states_mass_mₑ": 10, "effective_density_of_valence_states_at_300_K_per_cm3": 8.1e+20, "valence_top_at": "zone-boundary point k = (−0.5, 0.5, 0.5)", "distance_to_the_next_valence_band_of_its_spin_eV": 0.0, "distance_to_the_valence_top_of_the_other_spin_eV": 0.09}, "structure": {"cell": {"a": 9.366, "b": 10.968, "c": 11.5, "alpha": 104.55, "beta": 109.22, "gamma": 108.76}, "sites": [["Eu", "2i", 0.2136, 0.5561, 0.5888], ["Eu", "2i", 0.2354, 0.7236, 0.1765], ["Eu", "2i", 0.3345, 0.1596, 0.7984], ["Mo", "2i", 0.0689, 0.3699, 0.2023], ["Mo", "2i", 0.0847, 0.8113, 0.4481], ["Mo", "2i", 0.0888, 0.0331, 0.1819], ["Mo", "2i", 0.2668, 0.4836, 0.919], ["Mo", "2i", 0.4148, 0.2771, 0.5181], ["Mo", "2i", 0.4767, 0.0645, 0.1337], ["O", "1a", 0, 0, 0], ["O", "2i", 0.033, 0.4393, 0.3414], ["O", "2i", 0.0335, 0.6622, 0.4919], ["O", "2i", 0.0534, 0.4214, 0.8852], ["O", "2i", 0.0939, 0.0024, 0.8002], ["O", "2i", 0.1036, 0.2003, 0.6661], ["O", "2i", 0.1095, 0.8803, 0.1681], ["O", "2i", 0.1165, 0.7125, 0.9483], ["O", "2i", 0.149, 0.2456, 0.2255], ["O", "2i", 0.1885, 0.9664, 0.5926], ["O", "2i", 0.2215, 0.508, 0.1959], ["O", "2i", 0.2243, 0.8054, 0.3772], ["O", "2i", 0.2455, 0.1188, 0.3801], ["O", "2i", 0.2907, 0.5184, 0.7836], ["O", "2i", 0.3258, 0.1088, 0.1652], ["O", "2i", 0.3365, 0.3573, 0.9457], ["O", "2i", 0.3336, 0.7879, 0.7529], ["O", "2i", 0.341, 0.4034, 0.5483], ["O", "2i", 0.3817, 0.6457, 0.0646], ["O", "2i", 0.4151, 0.0587, 0.9605], ["O", "2i", 0.4168, 0.6644, 0.5213], ["O", "2i", 0.4551, 0.9266, 0.1979], ["O", "2i", 0.474, 0.235, 0.6601]], "relaxed_in": "r²SCAN", "starting_structure": "a measured one from the Crystallography Open Database"}, "ground_state": {"method": "r²SCAN", "program": "dft", "energy_above_hull_meV_per_atom": 2, "magnetic_order": "ferromagnetic", "kind_of_order_is_decided_in_this_method": false}, "notes_on_the_results": {"notes": ["The conduction band comes within 0.02 eV of its bottom at the zone-boundary point k = (−0.5, 0.5, 0.5) too.", "Electrons, whose edge lies at the zone-boundary point k = (0.5, 0, −0.5): 490 mₑ at 18° from a, 880 at 18° from [111] and 2400 at 19° from [01−1], with a harmonic mean of 840. Their band comes within 0.02 eV of that edge at the zone-boundary point k = (−0.5, 0.5, 0.5), where the gap counts as direct. Their density-of-states mass, that of one band with both spins which would hold as many carriers as all their valleys do, is 15.7 mₑ. At the edge's own wavevector, the next band of its spin lies 0.01 eV higher. Among the states within 0.1 eV of the edge, that vertical distance falls to zero. The other spin's edge lies about 2.35 eV higher.", "Holes, whose edge lies at the zone-boundary point k = (−0.5, 0.5, 0.5): 25.8 mₑ at 19° from [110], 50.0 at 10° from [1−10] and 140 at 5° from the normal to the ab plane, with a harmonic mean of 45.5. Their density-of-states mass, that of one band with both spins which would hold as many carriers as all their valleys do, is 10.1 mₑ. At the edge's own wavevector, the next band of its spin lies 0.09 eV lower. Among the states within 0.1 eV of the edge, that vertical distance falls to zero. The other spin's edge lies about 0.09 eV lower.", "HSE06 puts the valence top at zone-boundary point k = (0.5, 0, −0.5), so the holes' masses may differ from these.", "The gap of these bands, 0.41 eV, is well under HSE06's, 2.87, so their edges may be other states than the real ones, or have other shapes.", "A check of the slopes at some points suggests that the interpolation makes the holes about 11% too heavy.", "The remaining notes are on the crystal's structure and ground state.", "Its Eu has a moment of about 6 μB, which marks it as trivalent, or nearly so. The real trivalent ion has no moment in its ground state, since its orbital moment, which is left out here, cancels its spin. r²SCAN also puts its one empty majority-spin 4f level at or just above the Fermi level, which closes any real gap or makes it far too narrow.", "The magnetic order is undecided, since the lowest states are too close to rank with confidence."], "on_the_method": {"known_error": "We have no test on magnets or on bands as narrow as its electrons' and holes', whose masses depend strongly on the functional, and whose real carriers often hop as small polarons."}}, "run_times": {"this_property": ["r²SCAN single point with band energies, 9 runs (63 atoms, 48 k-points, spin-polarised): from 2.5 min (bands at 2 k-points) to 14 min (bands at 108 k-points) on 16 vCPUs, summing to 61 min.", "BoltzTraP2, band interpolation and Boltzmann transport (63 atoms, 40 bands, 101 irreducible k-points): 6 s on 4 vCPUs (AMD EPYC).", "Together these used 16 vCPU-hours."]}}